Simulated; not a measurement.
{"formula": "DyFe2SiC", "space_group": "Cmcm", "property": "surface energy and work function", "of": {"face": "(0 0 1)", "terminations": ["DySi, with Fe at 1.38 Å beneath it as cut", "Fe, with C at 0.39 Å beneath it as cut"]}, "method": {"name": "r²SCAN on a slab", "program": "our DFT code", "known_error": "In our r²SCAN tests on four faces of Fe and Ni, work functions were 0.25 to 1.0 eV too low, and Fe's mean surface energy matched measurement; other magnets' are untested."}, "notes": ["The slab was started in the crystal's magnetic order, and no other was tried at the face.", "The surface stress is rough: in our test on one face of a metal, it went from 0.8 to 1.9 N/m with the mesh and the thickness.", "The moments are sizes, for each element's outermost atoms, however deep those lie. Each is within a sphere whose radius is about 0.4 of its atom's shortest bond, so a change in that bond at the face changes the value by that alone.", "The cut breaks 20.9 Dy–Fe (3.10 to 3.17 Å), 15.7 Fe–Si (2.37 to 2.40 Å), 10.4 Dy–C (2.56 Å), 5.2 Dy–Dy (3.64 Å) and 5.2 Fe–Fe (2.75 Å) bonds per nm², for the two new faces together.", "The slab's two sides differ, so its energy and stress are their means, and any pair of numbers is in the order of the terminations.", "The slab is bare and stoichiometric. A learned potential (PET-OMat) chose its cut and starting positions, from which r²SCAN relaxed it, with its middle held. A reconstruction may have been missed, and no other thickness was tried.", "The remaining notes are on the crystal's structure and ground state.", "Dy is calculated as trivalent, with its 4f electrons held in the core, so their moment and levels are left out. Its PAW file is pslibrary's, regenerated with an added f projector that was set by agreement with VASP.", "r²SCAN can give a metal moments that are too large, or that the real one lacks, and can choose the wrong order."], "values": {"mean_surface_energy_J_per_m2": 2.44, "work_function_eV": [3.43, 4.48], "mean_tensile_surface_stress_averaged_over_directions_N_per_m": 1.1, "outer_atoms_move_out_from_slab_middle_A": [{"Dy": -0.16, "Si": -0.05}, {"Fe": -0.07}], "moment_within_spheres_of_topmost_atoms_μB": [{"Fe": 1.77}, {"Fe": 2.32}], "their_moment_within_spheres_in_the_crystal_μB": [{"Fe": 1.83}, {"Fe": 1.83}]}, "structure": {"cell": {"a": 3.596, "b": 10.654, "c": 7.045}, "sites": [["Dy", "4c", 0, 0.4579, 0.25], ["Fe", "8f", 0, 0.1665, 0.0549], ["Si", "4c", 0, 0.7333, 0.25], ["C", "4a", 0, 0, 0]], "relaxed_in": "r²SCAN", "starting_structure": "a calculated one from the Materials Project", "slab": {"atoms": 40, "thickness_A": 14.1, "surface_cell": {"a": 3.6, "b": 10.65, "gamma": 90.0}}}, "ground_state": {"method": "r²SCAN", "program": "our DFT code", "energy_above_hull_meV_per_atom": 0, "magnetic_order_without_4f_moments": "antiferromagnetic"}, "run_times": {"this_property": ["The learned potential PET-OMat, first guess at the structure, which DFT may not use (20 atoms): 9 s on 4 vCPUs (AMD EPYC).", "The learned potential PET-OMat, screening and relaxations of candidate slabs, 4 runs: from 47 s (at most 96 atoms, 1 face) to 2.6 min (at most 96 atoms, 8 faces) on 16 vCPUs, summing to 7.5 min.", "Our DFT code, r²SCAN relaxation in a fixed cell, 3 runs (spin-polarised, cell with vacuum): from 4.7 min (60 atoms, 24 k-points, 5 steps) to 11 min (100 atoms, 16 k-points, 5 steps) on 16 vCPUs (Intel Xeon), summing to 21 min.", "Our DFT code, r²SCAN single point, 6 runs (spin-polarised): from 79 s (20 atoms, 960 k-points) to 14 min (100 atoms, 30 k-points, cell with vacuum) on 16 vCPUs (Intel Xeon), summing to 31 min.", "Together these used 16 vCPU-hours.", "These runs were for 3 cuts of its faces together."]}}